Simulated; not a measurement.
{"formula": "Ce6Si4S17", "space_group": "P-1", "property": "a calculation that gave no result", "of": "relaxed structure and ground state", "method": {"name": "AM05", "program": "VASP 6.6.1", "in_general": "The crystal is relaxed with density functional theory in VASP, a plane-wave PAW code, using AM05, a GGA functional, with spin. DFT starts from a learned potential's guess (PET-MAD or PET-OMat) where that lies near the starting structure, and from the starting structure too where the guess goes far. A few collinear magnetic orders are tried wherever a moment survives, and the relaxation keeps the starting symmetry unless such an order lowers it. All this is at 0 K, for perfectly ordered crystals, without zero-point energy, spin–orbit coupling, a Hubbard U or long-range dispersion forces. VASP gives the energies, forces and stresses, and our own optimiser moves the atoms and the cell, with the stress corrected for the finite cutoff."}, "notes": ["Its times may leave out other runs that it had begun."], "structure": {"relaxed_in": null, "starting_structure": "a measured one from the Crystallography Open Database", "before_relaxation": {"space_group": "P-1", "cell": {"a": 8.958, "b": 10.002, "c": 14.265, "alpha": 82.19, "beta": 86.89, "gamma": 89.51}, "sites": [["Ce", "2i", 0.0225, 0.2687, 0.4591], ["Ce", "2i", 0.0816, 0.5789, 0.1666], ["Ce", "2i", 0.1061, 0.8846, 0.8183], ["Ce", "2i", 0.3303, 0.9135, 0.3421], ["Ce", "2i", 0.372, 0.569, 0.6733], ["Ce", "2i", 0.4467, 0.2395, 0.0006], ["Si", "2i", 0.2311, 0.9382, 0.0987], ["Si", "2i", 0.25, 0, 0.5846], ["Si", "2i", 0.2513, 0.559, 0.9227], ["Si", "2i", 0.2735, 0.5567, 0.3949], ["S", "2i", 0.0097, 0.8719, 0.1133], ["S", "2i", 0.0137, 0.9964, 0.6229], ["S", "2i", 0.0422, 0.6473, 0.9524], ["S", "2i", 0.0718, 0.6453, 0.721], ["S", "2i", 0.1059, 0.7, 0.346], ["S", "2i", 0.1841, 0.4821, 0.5327], ["S", "2i", 0.2477, 0.1134, 0.1681], ["S", "2i", 0.2585, 0.3851, 0.8502], ["S", "2i", 0.2946, 0.8095, 0.5402], ["S", "2i", 0.2972, 0.4107, 0.3047], ["S", "2i", 0.3117, 0.1351, 0.4627], ["S", "2i", 0.3215, 0.9808, 0.9572], ["S", "2i", 0.3407, 0.5015, 0.0567], ["S", "2i", 0.3555, 0.0297, 0.7074], ["S", "2i", 0.3674, 0.7844, 0.1666], ["S", "2i", 0.3855, 0.7114, 0.8395], ["S", "2i", 0.4818, 0.652, 0.3981]]}}, "notes_on_the_results": {"notes": ["It was stopped before it finished."]}, "run_times": {"this_calculation": ["The learned potential PET-MAD, first guess at the structure, which DFT may not use (54 atoms): 14 s on 4 vCPUs (Intel Xeon).", "VASP, AM05 single point (54 atoms, 4 k-points, spin-polarised, light settings): 1.9 h on 32 vCPUs (AMD EPYC).", "The learned potential PET-OMat, finite-difference Hessian to precondition DFT's relaxation (54 atoms): 42 s on 4 vCPUs (AMD EPYC).", "VASP, AM05 relaxation, unfinished (54 atoms, 18 k-points, spin-polarised): 10 h on 32 vCPUs (AMD EPYC).", "Together these used 382 vCPU-hours."]}}